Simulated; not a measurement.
{"formula": "Na6InBr8", "space_group": "Fm-3m", "property": "magnetic ground state among collinear orders", "method": {"name": "r²SCAN+rVV10", "program": "dft", "known_error": "On insulators without a U in our tests, it told rightly whether a magnet has a net moment or is an antiferromagnet in 124 of 135, missed measured ordered moments by 0.4 μB on average, and gave an order to 9 of 22 that really have none. Its competing phases and elements may have used any of our builds. Put on one zero, their energies agreed within 0.13 meV per atom in nine of ten, but about one magnetic run in fifty ended in another state."}, "notes": ["The moments are spins alone, and a site's is that within a sphere whose radius is about 0.4 of its atom's shortest bond.", "A label such as Br2 counts that element's sites, in the structure's order."], "caution": "Some of these results are doubtful; see the notes after them.", "structure": {"cell": {"a": 11.794}, "sites": [["Na", "24d", 0, 0.25, 0.25], ["In", "4a", 0, 0, 0], ["Br", "8c", 0.25, 0.25, 0.25], ["Br", "24e", 0.2471, 0, 0]], "relaxed_in": "r²SCAN+rVV10", "starting_structure": "a calculated one from the Alexandria database"}, "values": {"magnetic_order": "antiferromagnetic", "kind_of_order_is_decided_in_this_method": true, "net_moment_μB_per_formula_unit": 0.0, "site_moments_μB": {"In": [0.31, -0.31], "Br2": [0.06, -0.06]}, "list_of_orders": [{"order": "the ground state's order (spins opposed in 2/3 of the In–In pairs at 8.34 Å)", "energy_meV_per_magnetic_atom": -25}, {"order": "spins opposed in half of the In–In pairs at 8.34 Å", "energy_meV_per_magnetic_atom": -18.8}, {"order": "parallel spins", "energy_meV_per_magnetic_atom": 0}, {"order": "no moments", "energy_meV_per_magnetic_atom": 25}]}, "ground_state": {"method": "r²SCAN+rVV10", "program": "dft", "energy_above_hull_meV_per_atom": 40}, "notes_on_the_results": {"notes": ["By their coarse meshes of k-points, the list's energies can be several meV off.", "Spins are opposed in 2/3 of the In–In pairs at 8.34 Å and in none at 11.79 Å. The spins form alternating (100) layers, 5.9 Å apart. With its spins parallel, the net moment is 0.86 μB per formula unit, which counts the spin outside the spheres too.", "This is the lowest state found from four collinear starts. The list's distances and energies, per In, are from rougher runs with fewer k-points, on the structure relaxed from parallel spins. With the full k-points, and relaxed only where that promised a gain, this state lies 23 meV per In below parallel spins. Relaxing this order promised next to no gain, so its structure is the one to which the parallel start relaxed.", "In r²SCAN+rVV10, a gap as narrow as this crystal's is often half the real one, or less."]}}